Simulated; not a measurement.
{"formula": "Hf2ZrPt4Sb4", "space_group": "I-42m", "property": "Seebeck coefficient against doping and temperature", "of": {"carriers": "electrons"}, "method": {"name": "Boltzmann equation at a constant relaxation time, on r²SCAN's bands with spin–orbit coupling", "program": "The DFT code and BoltzTraP2 26.3.1", "known_error": "In our only tests with gaps over 1 eV in r²SCAN, on three oxides and TiCoSb, whose gaps reach 2.2 eV, it fell short of all 14 measured coefficients, typically by a third."}, "notes": ["BoltzTraP2 interpolated the bands from 205 k-points that symmetry leaves distinct, and misses further points near the edges by about 2 meV.", "In an intermetallic compound of a transition metal, HSE06 can make the gap far too wide.", "Each mass is that of one parabolic band with as many electrons and the same conductivity or Seebeck coefficient. Those are of the electrons alone, and count the undoped crystal's own among them.", "The values without an axis are for grains of all orientations side by side.", "While one sign of carrier conducts, the coefficient depends on how the relaxation time changes with energy, and not on its length. The second set of values has scattering in proportion to the density of states, which in doped crystals missed measurements by more, nearly always falling short, and sometimes had the wrong sign.", "Doping only moves the Fermi level in the static crystal's bands, which is crude at 10²¹ per cm³. Phonon drag and polarons are left out, and whether the crystal can be so doped or so heated isn't calculated.", "The remaining notes are on the crystal's structure and ground state.", "The gap in r²SCAN is typically 20 to 30% too narrow, by our tests.", "With spin–orbit coupling a gap in r²SCAN is usually too narrow, so it needn't be nearer the real one than the gap without."], "caution": "Some of these results are doubtful; see the notes after them.", "structure": {"cell": {"a": 6.371, "c": 12.482}, "sites": [["Hf", "4d", 0, 0.5, 0.25], ["Zr", "2a", 0, 0, 0], ["Pt", "8i", 0.2358, 0.2358, 0.1321], ["Sb", "4c", 0, 0.5, 0], ["Sb", "4e", 0, 0, 0.2662]], "relaxed_in": "r²SCAN", "starting_structure": "a calculated one from the Open Quantum Materials Database"}, "values": {"net_doping_per_cm3": [1e+18, 1e+19, 1e+20, 1e+21], "seebeck_coefficient_microvolt_per_K": {"300 K": [-491, -301, -163, -77], "600 K": [-660, -464, -282, -132], "900 K": [-687, -539, -346, -169]}, "seebeck_coefficient_with_scattering_by_density_of_states_microvolt_per_K": {"300 K": [-398, -204, -56, -29], "600 K": [-523, -327, -152, -60], "900 K": [-562, -412, -226, -91]}, "seebeck_coefficient_by_axis_microvolt_per_K": {"a": {"300 K": [-485, -294, -158, -79], "600 K": [-659, -463, -283, -138], "900 K": [-689, -545, -352, -178]}, "c": {"300 K": [-505, -314, -172, -73], "600 K": [-663, -466, -281, -120], "900 K": [-683, -528, -333, -149]}}, "conductivity_over_relaxation_time_1e18_per_ohm_m_s": {"300 K": [0.032, 0.31, 2.8, 28], "600 K": [0.028, 0.28, 2.8, 27], "900 K": [0.028, 0.26, 2.6, 24]}, "conductivity_over_relaxation_time_by_axis_1e18_per_ohm_m_s": {"a": {"300 K": [0.032, 0.32, 2.7, 27], "600 K": [0.028, 0.28, 2.7, 26], "900 K": [0.027, 0.26, 2.5, 24]}, "c": {"300 K": [0.031, 0.31, 3.0, 31], "600 K": [0.03, 0.3, 3.0, 28], "900 K": [0.029, 0.27, 2.7, 24]}}, "undoped_seebeck_coefficient_microvolt_per_K": {"600 K": 81, "900 K": 17}, "undoped_seebeck_coefficient_with_scattering_by_density_of_states_microvolt_per_K": {"600 K": 52, "900 K": 62}, "undoped_seebeck_coefficient_by_axis_microvolt_per_K": {"a": {"600 K": 134, "900 K": 50}, "c": {"600 K": -26, "900 K": -53}}, "undoped_conductivity_over_relaxation_time_1e18_per_ohm_m_s": {"600 K": 0.00011, "900 K": 0.0091}, "undoped_conductivity_over_relaxation_time_by_axis_1e18_per_ohm_m_s": {"a": {"600 K": 0.00011, "900 K": 0.0093}, "c": {"600 K": 0.0001, "900 K": 0.0086}}, "undoped_carriers_of_each_sign_per_cm3": {"600 K": 1700000000000000.0, "900 K": 1.7e+17}, "fermi_level_above_the_conduction_band_bottom_eV": {"300 K": [-0.08, -0.02, 0.07, 0.22], "600 K": [-0.23, -0.11, 0.02, 0.19], "900 K": [-0.42, -0.24, -0.06, 0.16]}, "conductivity_mass_in_electron_masses": {"300 K": [0.88, 0.9, 0.99, 0.99], "600 K": [0.99, 0.99, 1.0, 1.1], "900 K": [1.1, 1.1, 1.1, 1.2]}, "seebeck_mass_in_electron_masses": {"300 K": [0.98, 1.0, 1.5, 2.7], "600 K": [1.8, 1.8, 2.0, 2.5], "900 K": [2.2, 2.2, 2.3, 2.4]}, "highest_power_factor_over_relaxation_time_1e10_W_per_m_K2_s": {"300 K": 17, "600 K": 46, "900 K": 69}, "doping_at_that_power_factor_per_cm3": {"300 K": 1e+21, "600 K": 1e+21, "900 K": 1e+21}, "seebeck_coefficient_at_that_power_factor_microvolt_per_K": {"300 K": -77, "600 K": -132, "900 K": -169}, "with_a_coefficient_of_at_least_100_microvolt_per_K": {"highest_power_factor_over_relaxation_time_1e10_W_per_m_K2_s": {"300 K": 16}, "doping_at_that_power_factor_per_cm3": {"300 K": 5e+20}, "seebeck_coefficient_at_that_power_factor_microvolt_per_K": {"300 K": -101}}, "gap_of_these_bands_eV": 1.12}, "ground_state": {"method": "r²SCAN", "program": "dft", "energy_above_hull_meV_per_atom": 0, "magnetic_order": "none"}, "notes_on_the_results": {"notes": ["The undoped crystal's own electrons and holes change the coefficient by 10 μV/K or more up to 10¹⁸ per cm³ at 900 K, and the second set's often at heavier doping and lower temperature too. Those values hang on the gap, and on giving electrons and holes the same relaxation time. HSE06 gives these bands a gap of 1.33 eV.", "The bands have a gap of 1.12 eV, against a gap of 1.27 eV without spin–orbit coupling.", "Within 0.3 eV of their bottom, the conduction bands have minima at the zone-boundary point k = (0, 0, 1) (one valley), at the zone-boundary point k = (0, 0, 1) (one valley, 0.08 eV higher), at the zone-boundary point k = (0, 0, 1) (one valley, 0.14 eV higher), at the zone-boundary point k = (0, 0, 1) (one valley, 0.23 eV higher) and further off at other points. Here k is in the reciprocal axes of the conventional cell. Valleys with a barrier of under 15 meV between them count as one.", "The undoped values hang on the gap, and the coefficient above all on the assumption that electrons and holes have the same relaxation time. At 600 K they hold only for a perfect crystal, since a real one's defects can outnumber so few carriers. At 600 K the coefficient can be tens of μV/K off, since the sums count no state over 18 kT from the Fermi level. At 300 K the gap is too wide for the sums to give them.", "The highest power factor is sought among the dopings of 10¹⁷ to 10²¹ per cm³ that give the coefficient the carriers' own sign, and leave the Fermi level within 0.5 eV of the gap. At 300, 600 and 900 K it is still rising at one of those limits. At 300 K its coefficient is under 100 μV/K in size, so the carriers' own conduction of heat would leave a poor thermoelectric."]}, "run_times": {"this_property": ["r²SCAN+SOC single point with band energies, 3 runs (11 atoms, 36 k-points): from 20 s (bands at 20 k-points) to 70 s (bands at 110 k-points) on 16 vCPUs (AMD EPYC), summing to 2.6 min.", "BoltzTraP2, band interpolation and Boltzmann transport (11 atoms, 24 bands, 205 irreducible k-points): 7 s on 4 vCPUs (Intel Xeon).", "BoltzTraP2, band interpolation and search for valleys (11 atoms, 24 bands, 205 irreducible k-points): 3 s on 4 vCPUs (Intel Xeon).", "Together these used 43 vCPU-minutes."]}}